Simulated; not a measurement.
{"formula": "Se2O2F2", "space_group": "C2", "property": "orbital make-up of the electronic states", "method": {"name": "r²SCAN+rVV10, with Löwdin's projections of the states", "program": "our DFT code", "known_error": "In our tests on 61 crystals, our DFT code and VASP agreed within 0.05 eV on a centre and 1 point on a share nine times in ten, but another choice of orbitals often changes a share by 10 to 60% of itself, and typically moves a centre by 0.1 eV, or by 0.3 for an early metal's d and 0.7 for a metal's p."}, "notes": ["Our DFT code projects the states on free atoms' orbitals, made orthogonal by Löwdin's method, and our own script averages over energy, so counts and shares are approximate.", "A shell's centre is the mean energy of the middle 80% of its filled states, over all its element's atoms, and its marks are the means around their 10% and 90% points. Its count includes its share of the bonds, so a formally empty shell has one too.", "What a shell has below the lowest energy that is counted, as in the 2s bands of N, O and F, is left out, so its count can be short.", "Energies are from the valence-band top, and states are counted down to −12 eV. A shell may have gaps between its marks, so its centre is a mean and needn't be a level. Weight in a distant band can pull a mark far out, and the centre too.", "The shares of the highest filled and the lowest empty state are means over any states that are degenerate with them. Those within 0.3 eV can differ, since a flatter band nearby can outweigh that state.", "The rest of the states lies in shells that aren't named, such as most elements' outer s, or in no orbital, as between the atoms.", "These states are calculated without spin–orbit coupling, which would split Se 4p.", "The remaining notes are on the crystal's structure and ground state.", "The gap in r²SCAN+rVV10 is typically 20 to 30% too narrow, by our tests."], "values": {"filled_shells": {"Se 4p": {"electrons_per_atom": 2.4, "centre_eV": -5.17, "lower_mark_eV": -7.6, "upper_mark_eV": -1.1}, "O 2p": {"electrons_per_atom": 4.6, "centre_eV": -3.62, "lower_mark_eV": -7.0, "upper_mark_eV": -1.5}, "F 2p": {"electrons_per_atom": 5.4, "centre_eV": -4.88, "lower_mark_eV": -7.3, "upper_mark_eV": -3.1}}, "shares_within_0.3_eV_of_the_valence_band_top_percent": {"O 2p": 49, "Se 4p": 39, "F 2p": 6, "the rest": 5}, "shares_within_0.3_eV_of_the_conduction_band_bottom_percent": {"Se 4p": 74, "O 2p": 17, "F 2p": 5, "the rest": 4}, "shares_of_the_highest_filled_state_percent": {"O 2p": 48, "Se 4p": 40, "F 2p": 7, "the rest": 5}, "shares_of_the_lowest_empty_state_percent": {"Se 4p": 75, "O 2p": 17, "F 2p": 5, "the rest": 3}}, "structure": {"cell": {"a": 7.662, "b": 4.371, "c": 6.544, "beta": 121.02}, "sites": [["Se", "4c", 0.1921, 0, 0.1719], ["O", "4c", 0.2331, 0.3478, 0.1058], ["F", "4c", 0.1096, 0.1377, 0.3673]], "relaxed_in": "r²SCAN+rVV10", "starting_structure": "a calculated one from the Alexandria database"}, "ground_state": {"method": "r²SCAN+rVV10", "program": "our DFT code", "energy_above_hull_meV_per_atom": 122, "magnetic_order": "none"}, "run_times": {"this_property": ["Our DFT code, r²SCAN+rVV10 single point with density of states (6 atoms, 7×7×7 k-mesh, 15×15×15 k-mesh for the density of states): 30 s on 16 vCPUs (AMD EPYC)."]}}